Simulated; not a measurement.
{"formula": "C8H6Br2CdN4", "space_group": "Cmcm", "property": "lattice thermal conductivity", "of": {"temperature_K": 300}, "method": {"name": "harmonic phonons by finite displacements in r²SCAN+rVV10", "program": "Our DFT code for the forces and phonopy 4.13 for the interpolation, with our own scripts for the force constants and sums", "known_error": "In our tests of r²SCAN, 11 of 136 crystals with a measured structure had an imaginary mode, and in 7 crystals whose lowest mode was at 20i to 73i cm⁻¹, VASP's lay within 9 cm⁻¹ of it."}, "notes": ["The remaining notes are on the crystal's structure and ground state.", "The gap in r²SCAN+rVV10 is typically 20 to 30% too narrow, by our tests."], "values": {"conductivity_W_per_m_K": null}, "structure": {"cell": {"a": 11.702, "b": 11.861, "c": 7.804}, "sites": [["Cd", "4c", 0, 0.0101, 0.25], ["C", "8g", 0.0629, 0.4904, 0.25], ["C", "8g", 0.1264, 0.3916, 0.25], ["C", "8g", 0.1266, 0.5909, 0.25], ["C", "8g", 0.2446, 0.4008, 0.25], ["N", "8g", 0.2017, 0.9996, 0.25], ["N", "8g", 0.2398, 0.5955, 0.25], ["H", "8g", 0.0855, 0.6727, 0.25], ["H", "8g", 0.0886, 0.3084, 0.25], ["H", "8g", 0.2014, 0.8269, 0.25], ["Br", "8f", 0, 0.1651, 0.5079]], "relaxed_in": "r²SCAN+rVV10", "starting_structure": "a measured one from the Crystallography Open Database"}, "ground_state": {"method": "r²SCAN+rVV10", "program": "our DFT code", "energy_above_hull_meV_per_atom": 310, "magnetic_order": "none"}, "notes_on_the_results": {"notes": ["No conductivity was calculated, since the Boltzmann equation needs every phonon to be real.", "There are imaginary modes at 3 of the 6 wavevectors that were calculated. The lowest calculated mode is 38i cm⁻¹ at Γ. It has 41% of its kinetic energy on Br, 33% on C, 15% on N and 11% on H. H moves furthest. So the crystal would distort at 0 K, unless zero-point motion prevents it. Heat can make such a structure stable, which harmonic phonons can't show."]}, "run_times": {"this_property": ["Our DFT code, r²SCAN+rVV10 single point, 171 runs: from 12 s (42 atoms, 4×4×4 k-mesh) to 71 s (84 atoms, 32 k-points) on 16 vCPUs, summing to 99 min.", "Our DFT code, r²SCAN DFPT permittivity and Born charges with their ground state (42 atoms, 32 k-points, further k-points of its own for the field's response): 24 s on 16 vCPUs (AMD EPYC).", "phonopy, phonon spectrum and thermal properties from given force constants (42 atoms): 12 s on 4 vCPUs (AMD EPYC).", "phonopy, phonon density of states from given force constants (42 atoms): 4 s on 4 vCPUs (AMD EPYC).", "Together these used 27 vCPU-hours."]}}